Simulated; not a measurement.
{"formula": "AgH3C5O3S", "space_group": "P-1", "property": "Seebeck coefficient against doping and temperature", "of": {"carriers": "holes"}, "method": {"name": "Boltzmann equation at a constant relaxation time, on r²SCAN's bands with spin–orbit coupling", "program": "The DFT code and BoltzTraP2 26.3.1", "known_error": "In our only tests with gaps over 1 eV in r²SCAN, on three oxides and TiCoSb, whose gaps reach 2.2 eV, it fell short of all 14 measured coefficients, typically by a third."}, "notes": ["BoltzTraP2 interpolated the bands from 209 k-points that symmetry leaves distinct, and misses further points near the edges by about 1 meV.", "Each mass is that of one parabolic band with as many holes and the same conductivity or Seebeck coefficient.", "The values without an axis are for grains of all orientations side by side. In so low a symmetry the axes are the conductivity's principal ones, which are found anew at each doping and temperature.", "While one sign of carrier conducts, the coefficient depends on how the relaxation time changes with energy, and not on its length. The second set of values has scattering in proportion to the density of states, which in doped crystals missed measurements by more, nearly always falling short, and sometimes had the wrong sign.", "The highest power factor is sought among the dopings of 10¹⁷ to 10²¹ per cm³ that give the coefficient the carriers' own sign, and leave the Fermi level within 0.5 eV of the gap.", "Doping only moves the Fermi level in the static crystal's bands, which is crude at 10²¹ per cm³. Phonon drag and polarons are left out, and whether the crystal can be so doped or so heated isn't calculated.", "The remaining notes are on the crystal's structure and ground state.", "r²SCAN puts Cu's and Ag's filled d levels too high, so such a compound's gap is typically 0.6 to 1.1 eV too narrow, and can close."], "structure": {"cell": {"a": 5.16, "b": 7.613, "c": 7.702, "alpha": 94.37, "beta": 106.73, "gamma": 94}, "sites": [["Ag", "2i", 0.205, 0.2636, 0.4026], ["H", "2i", 0.3083, 0.4316, 0.9767], ["H", "2i", 0.4026, 0.7066, 0.763], ["H", "2i", 0.4575, -0.0069, 0.2986], ["C", "2i", 0.0156, 0.2096, 0.8893], ["C", "2i", 0.0781, 0.9619, 0.0782], ["C", "2i", 0.2453, 0.3016, 1.0053], ["C", "2i", 0.3219, 0.0576, 0.1932], ["C", "2i", 0.4027, 0.2258, 0.1576], ["O", "2i", -0.0045, 0.5224, 0.3002], ["O", "2i", 0.1302, 0.8173, 0.4638], ["O", "2i", 0.432, 0.6797, 0.3145], ["S", "2i", 0.1493, 0.6937, 0.3122]], "relaxed_in": "r²SCAN", "starting_structure": "a measured one from the Crystallography Open Database"}, "values": {"net_doping_per_cm3": [1e+18, 1e+19, 1e+20, 1e+21], "seebeck_coefficient_microvolt_per_K": {"300 K": [659, 461, 268, 104], "600 K": [734, 536, 338, 143], "900 K": [760, 562, 363, 162]}, "seebeck_coefficient_with_scattering_by_density_of_states_microvolt_per_K": {"300 K": [590, 393, 201, 56], "600 K": [687, 489, 293, 114], "900 K": [733, 535, 337, 146]}, "seebeck_coefficient_by_axis_microvolt_per_K": {"best conducting": {"300 K": [667, 469, 276, 112], "600 K": [740, 542, 344, 146], "900 K": [760, 562, 363, 159]}, "second": {"300 K": [632, 434, 239, 77], "600 K": [714, 516, 318, 132], "900 K": [758, 560, 362, 170]}, "third": {"300 K": [654, 456, 259, 81], "600 K": [721, 522, 325, 132], "900 K": [759, 561, 362, 168]}}, "conductivity_over_relaxation_time_1e18_per_ohm_m_s": {"300 K": [0.009, 0.09, 0.88, 7.1], "600 K": [0.0066, 0.066, 0.65, 5.6], "900 K": [0.0051, 0.05, 0.5, 4.4]}, "conductivity_over_relaxation_time_by_axis_1e18_per_ohm_m_s": {"best conducting": {"300 K": [0.019, 0.19, 1.8, 16], "600 K": [0.015, 0.15, 1.4, 13], "900 K": [0.011, 0.11, 1.1, 10]}, "second": {"300 K": [0.0051, 0.05, 0.48, 3.0], "600 K": [0.003, 0.03, 0.29, 2.3], "900 K": [0.0022, 0.022, 0.21, 1.8]}, "third": {"300 K": [0.0032, 0.032, 0.31, 2.2], "600 K": [0.0021, 0.021, 0.21, 1.6], "900 K": [0.0016, 0.016, 0.15, 1.3]}}, "fermi_level_below_the_valence_band_top_eV": {"300 K": [-0.13, -0.07, -0.01, 0.08], "600 K": [-0.33, -0.21, -0.09, 0.05], "900 K": [-0.55, -0.37, -0.19, 0.01]}, "conductivity_mass_in_electron_masses": {"300 K": [3.1, 3.1, 3.2, 3.9], "600 K": [4.3, 4.3, 4.4, 5.0], "900 K": [5.6, 5.6, 5.7, 6.4]}, "seebeck_mass_in_electron_masses": {"300 K": [3.6, 3.6, 3.6, 3.8], "600 K": [3.2, 3.2, 3.2, 2.8], "900 K": [2.6, 2.6, 2.6, 2.3]}, "highest_power_factor_over_relaxation_time_1e10_W_per_m_K2_s": {"300 K": 8.6, "600 K": 12, "900 K": 12}, "doping_at_that_power_factor_per_cm3": {"300 K": 5e+20, "600 K": 6e+20, "900 K": 7e+20}, "seebeck_coefficient_at_that_power_factor_microvolt_per_K": {"300 K": 150, "600 K": 188, "900 K": 196}, "gap_of_these_bands_eV": 2.79}, "ground_state": {"method": "r²SCAN", "program": "dft", "energy_above_hull_meV_per_atom": 251, "magnetic_order": "none"}, "notes_on_the_results": {"notes": ["The bands have a gap of 2.79 eV, against a gap of 2.80 eV without spin–orbit coupling.", "Within 0.3 eV of their top, the valence bands have maxima at the zone-boundary point k = (−0.5, 0.5, 0.5) (one valley). Here k is in the reciprocal axes of the conventional cell. Valleys with a barrier of under 15 meV between them count as one."]}, "run_times": {"this_property": ["r²SCAN+SOC single point with band energies, 2 runs (26 atoms, 40 k-points): 49 s (bands at 74 k-points) and 76 s (bands at 175 k-points) on 16 vCPUs (AMD EPYC).", "BoltzTraP2, band interpolation and Boltzmann transport (26 atoms, 8 bands, 209 irreducible k-points): 3 s on 4 vCPUs (Intel Xeon).", "BoltzTraP2, band interpolation and search for valleys (26 atoms, 8 bands, 209 irreducible k-points): 2 s on 4 vCPUs (Intel Xeon).", "Together these used 34 vCPU-minutes."]}}